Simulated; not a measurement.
{"what": "The passage of one Y atom through monolayer 1T-TiS₂ with no defect.", "series": ["Metals through monolayer 1T-TiS₂ with no defect (the metal changes)", "Y through openings in monolayer 1T-TiS₂ (the opening changes)", "Y through sheets with no defect (the sheet changes)"], "method": "Plane-wave PAW DFT in our DFT code, with a smooth cutoff about 360 eV, Gaussian smearing of 0.05 eV, a dipole correction and a search for lower electronic states at each minimum and top. Structures, and every value that names no other method, are from r²SCAN+rVV10 on a shifted 2×2 k-mesh, at its own lattice constant. The values of HSE06+rVV10, rev-vdW-DF2, RPBE are single points at those structures, and not their own minima or saddles. HSE06's rVV10 has our DFT code's own fitted damping. RPBE has no dispersion. Each value under energies includes the change that r²SCAN+rVV10 gave on a shifted 4×4 k-mesh. The periodic cell is neutral, with one guest, and the sheet free-standing, with no substrate, metal film or field. Energies are static, with no zero-point or thermal terms, and with collinear spin and no spin–orbit coupling.", "search": "The learned potential PET-MAD-S 1.6 proposed the structures: it dropped the atom on up to ten spots of each face (or of one, where they're alike) and put it at 16 random places in the sheet, all within 2.3 Å of the cell's middle, and relaxed 8 ways through, of which 2 had their minima relaxed in DFT. The minima and tops given here were then relaxed in r²SCAN+rVV10, with every atom free and the cell fixed, the tops by a climbing elastic band. The atom was also dropped on any of the usual sites that those lacked in r²SCAN+rVV10 itself. The path is the lowest over all those hops, which may be joined through copies by symmetry. Hops that looked far lower than the highest weren't climbed. No path was tried on which the atom stays behind in place of one of the sheet's, so a lower route may exist.", "lab_check": "The barriers are unchecked, as we found no measured one for a metal's passage through a known opening. Against related measurements, mostly on supported sheets or bulk crystals, r²SCAN+rVV10 missed two of our marks. Taking a top under the free atom's energy plus 0.3 eV as passable, it gave 4 of 5 reported outcomes (3 of them inferred with DFT's help), but not the only one that was blocked, Au at bilayer silica. For K on graphene it gave a binding 46% (0.46 eV) stronger, and a height just over 7% lower, than those on graphite, against marks of 25% and 7%. It met our marks on 6 bond lengths in graphene's holes (1.2% off on average; 4 are EXAFS fits of N-doped carbon powders) and on adatoms' sites and magnetism (5 of 6 right, but not Co's site).", "known_errors": "The search can miss a lower path or minimum. A second one, with other random starts and twice the effort, moved 5 of 58 random cases' barriers by over 0.1 eV: one down by 0.4 eV (53%), and four up by 8 to 14%. Another learned potential led DFT to a barrier over 0.1 eV lower in 2 of 27 (by 4 to 5%), and to such a deeper minimum in 1 of 28 (by 7% of its binding). Cells about twice as large moved 10 barriers by 0.05 eV on average (1.5% of their mean, but 45% of the smallest), and their binding energies by up to 7%, though the cases that depend most on the k-mesh weren't among them. In 4 cases VASP, on the same structures, differed by up to 0.02 eV in the barrier (at most 8%) and up to 0.13 eV in the binding energy (29% of that one).", "definitions": "A minimum counts if the guest has pulled none of the sheet's atoms from its place, or else only where no other was found. A landing is the lowest such one that an atom dropped from that side relaxed into, which can lie within the sheet, or at which the proposed paths stopped at over 1.9 Å from the middle on that side, if the way from there has the same top. A barrier is the path's top over that landing, so it leaves out the energy to get away again afterwards. The binding energy is the free atom's and the empty sheet's, less that of the deepest minimum that counts, which needn't lie on the path. A height is over the sheet's middle plane, as that lies about the atom. The solid metal is hcp Y.", "empty_sheet": {"cell": "Ti16S32", "unstrained_lattice_constant_A": 3.411, "faces_are_alike": true, "widest_straight_channel_radius_to_the_nuclei_A": 1.14, "cell_moment_muB": {"r²SCAN+rVV10": 0.0, "HSE06+rVV10": 0.0, "rev-vdW-DF2": 0.0, "RPBE": 0.0}, "work_function_of_the_upper_face_eV": 5.98}, "free_atom_moment_muB": {"r²SCAN+rVV10": 1.0, "HSE06+rVV10": 1.0, "rev-vdW-DF2": 1.0, "RPBE": 1.0}, "energies": {"barrier_from_above_eV": {"r²SCAN+rVV10": 3.38, "HSE06+rVV10": 3.01, "rev-vdW-DF2": 3.17, "RPBE": 2.96}, "binding_energy_eV": {"r²SCAN+rVV10": 6.55, "HSE06+rVV10": 6.18, "rev-vdW-DF2": 6.41, "RPBE": 5.81}, "top_over_the_free_atom_eV": {"r²SCAN+rVV10": -3.17, "HSE06+rVV10": -3.17, "rev-vdW-DF2": -3.23, "RPBE": -2.85}, "deepest_minimum_over_the_solid_metal_eV": {"r²SCAN+rVV10": -2.22}, "top_over_the_solid_metal_eV": {"r²SCAN+rVV10": 1.17}}, "agreement": {"barrier_from_above": "The 4 functionals span 0.42 eV (12% of r²SCAN+rVV10's value), and agree on the sign.", "binding_energy": "The 4 functionals span 0.74 eV (11% of r²SCAN+rVV10's value), and agree on the sign.", "top_over_the_free_atom": "The 4 functionals span 0.38 eV (12% of r²SCAN+rVV10's value), and agree on the sign."}, "rates": {"about": "log₁₀ of the passages a second of an atom at the upper landing, by Arrhenius's law with an assumed, and not calculated, attempt frequency of 10¹³ per second. It leaves out getting away on the far side, and the atom's leaving by easier ways.", "at_100_C": {"r²SCAN+rVV10": -32.7, "HSE06+rVV10": -27.7, "rev-vdW-DF2": -29.8, "RPBE": -27.0, "spread_in_decades": 5.7}, "at_400_C": {"r²SCAN+rVV10": -12.3, "HSE06+rVV10": -9.5, "rev-vdW-DF2": -10.7, "RPBE": -9.2, "spread_in_decades": 3.1}}, "landing_from_above": {"height_A": 2.78, "nearest_neighbours_A": {"S": [2.46, 2.46, 2.46], "Ti": [3.56, 3.56, 3.56]}, "guest_hirshfeld_moment_muB": 0.03, "guest_bader_charge_e": 1.89, "largest_move_of_a_sheet_atom_A": 0.18, "cell_moment_muB": {"r²SCAN+rVV10": 2.03, "HSE06+rVV10": 2.0, "rev-vdW-DF2": 1.87, "RPBE": 1.97}, "about_the_moments": "On the finer k-mesh r²SCAN+rVV10 gives the cell 0.48 μB, so these moments, and the splitting of any levels, come partly from the coarser one.", "work_function_of_the_upper_face_eV": 4.16}, "top_of_the_path": {"height_A": 0.02, "nearest_neighbours_A": {"S": [2.66, 2.66, 2.67, 2.67, 2.93, 2.93], "Ti": [2.74, 2.75, 3.37, 3.37]}, "guest_hirshfeld_moment_muB": 0.01, "guest_bader_charge_e": 1.8, "sheet_bonds_opened": ["S–Ti from 2.45 to 3.47 Å", "S–Ti from 2.45 to 4.84 Å", "S–Ti from 2.39 to 4.81 Å", "S–Ti from 2.39 to 3.41 Å"], "largest_move_of_a_sheet_atom_A": 1.53, "cell_moment_muB": {"r²SCAN+rVV10": 1.0, "HSE06+rVV10": 1.0, "rev-vdW-DF2": 0.92, "RPBE": 0.96}, "work_function_of_the_upper_face_eV": 5.65, "energy_of_bending_the_sheet_alone_eV": 5.37}, "path": {"about": "From above to below, in r²SCAN+rVV10, without the finer mesh. Energies count from the landing from above, and the images' include the smearing's entropy.", "steps": [{"minimum_eV": 0.0, "height_A": 2.78, "nearest_neighbours_A": {"S": [2.46, 2.46, 2.46], "Ti": [3.56, 3.56, 3.56]}}, {"hop": "climbed", "top_eV": 3.39, "images_height_A": [2.78, 1.98, 2.79, 2.0, 0.93, 0.02, -1.15, -2.73, -2.78], "images_eV": [0.0, 1.2, 0.11, 2.44, 3.01, 3.39, 2.94, 1.32, 0.0], "images_cell_moment_muB": [2.0, 3.0, 2.0, 3.0, 3.0, 1.0, 2.9, 2.9, 2.0], "its_dips_relaxed": [{"minimum_eV": 0.0, "height_A": 2.78, "nearest_neighbours_A": {"S": [2.46, 2.46, 2.46], "Ti": [3.56, 3.56, 3.56]}}]}, {"minimum_eV": 0.0, "height_A": -2.78, "nearest_neighbours_A": {"S": [2.46, 2.46, 2.46], "Ti": [3.56, 3.56, 3.56]}}]}, "structures": {"about": "Cartesian positions in Å, from r²SCAN+rVV10, of the guest and of 24 of the sheet's atoms about its way.", "cell": [[13.645, 0.0, 0.0], [-6.822, 11.817, 0.0], [0.0, 0.0, 17.0]], "empty": ["Ti -0.84 1.50 0.00", "S 0.86 0.50 1.41", "S -0.86 -0.50 -1.41", "S -0.86 3.44 1.41", "S -2.55 2.47 -1.41", "Ti 2.57 -4.41 0.00", "Ti 0.84 -1.50 0.00", "S 2.55 -2.47 1.41", "S 0.86 -3.44 -1.41", "Ti 2.54 1.45 0.00", "S 4.26 0.49 1.41", "S 2.56 -0.49 -1.41", "Ti 0.87 4.46 0.00", "S 2.56 3.45 1.41", "S 0.85 2.45 -1.41", "Ti 4.28 -1.45 0.00", "S 4.26 -3.45 -1.41", "S 4.27 2.47 -1.41", "S -2.56 0.49 1.41", "S -4.26 -0.49 -1.41", "Ti -0.87 -4.46 0.00", "Ti -2.54 -1.45 0.00", "S -0.85 -2.45 1.41", "S -2.56 -3.45 -1.41"], "landing_from_above": ["Y -0.86 -0.49 2.80", "Ti -0.86 1.59 -0.09", "S 0.93 0.54 1.45", "S -0.85 -0.49 -1.33", "S -0.85 3.45 1.41", "S -2.58 2.47 -1.40", "Ti 2.58 -4.46 0.01", "Ti 0.95 -1.53 -0.08", "S 2.56 -2.46 1.42", "S 0.85 -3.47 -1.40", "Ti 2.70 1.54 -0.03", "S 4.27 0.49 1.43", "S 2.58 -0.48 -1.40", "Ti 0.87 4.46 -0.01", "S 2.57 3.45 1.42", "S 0.87 2.46 -1.40", "Ti 4.30 -1.48 0.01", "S 4.27 -3.45 -1.40", "S 4.29 2.48 -1.45", "S -2.64 0.54 1.45", "S -4.28 -0.48 -1.40", "Ti -0.84 -4.58 -0.03", "Ti -2.66 -1.52 -0.09", "S -0.85 -2.55 1.45", "S -2.55 -3.46 -1.40"], "top_of_the_path": ["Y 1.69 -0.01 0.01", "Ti -0.92 1.90 0.95", "S 0.80 0.96 2.32", "S -0.71 -0.41 -1.62", "S -1.01 3.89 1.97", "S -2.30 2.39 -0.97", "Ti 2.53 -4.73 -0.47", "Ti 0.79 -2.22 -1.32", "S 2.49 -2.51 0.49", "S 0.80 -4.26 -2.18", "Ti 2.63 2.22 1.33", "S 4.12 0.39 1.60", "S 2.61 -0.94 -2.30", "Ti 0.89 4.72 0.47", "S 2.62 4.26 2.19", "S 0.92 2.50 -0.48", "Ti 4.32 -1.89 -0.93", "S 4.42 -3.87 -1.96", "S 3.90 2.43 -0.77", "S -2.57 0.29 1.53", "S -4.22 -0.35 -1.47", "Ti -0.89 -4.63 -0.27", "Ti -2.39 -1.44 -0.26", "S -0.49 -2.43 0.77", "S -2.60 -3.46 -1.61"]}, "run_times": ["relaxation with r²SCAN+rVV10 in our DFT code (3 atoms): 6 s on 8 vCPUs (AMD EPYC).", "starting structures, relaxed by the learned potential PET-MAD-S 1.6 (48 atoms): 31 s on 4 vCPUs (AMD EPYC).", "r²SCAN+rVV10 relaxations in our DFT code, with searches for lower electronic states, 9 runs (48 to 49 atoms): 81 to 669 s each on 16 vCPUs (AMD EPYC, AMD EPYC 9755, Intel Xeon).", "a search for resting places and paths, by the learned potential PET-MAD-S 1.6 (49 atoms): 628 s on 8 vCPUs (AMD EPYC).", "r²SCAN+rVV10 climbing elastic band in our DFT code, with a search for lower electronic states at its top, 2 runs (49 atoms): 1,968 to 6,487 s each on 16 vCPUs (AMD EPYC, Intel Xeon).", "single points in our DFT code, with searches for lower electronic states, by r²SCAN+rVV10, rev-vdW-DF2, RPBE, 4 runs (1 to 49 atoms): 85 to 618 s each on 16 vCPUs (AMD EPYC, AMD EPYC 9755).", "HSE06+rVV10 single point in our DFT code, started from r²SCAN+rVV10's, with searches for lower electronic states, 3 runs (1 to 49 atoms): 18 to 66 s each on one H100.", "single points in our DFT code, with searches for lower electronic states, by r²SCAN+rVV10 (48 atoms): 282 s on 16 vCPUs (Intel Xeon).", "HSE06+rVV10 single point in our DFT code, started from r²SCAN+rVV10's, with searches for lower electronic states (48 atoms): 27 s on one H200.", "r²SCAN+rVV10 relaxation of the solid metal in our DFT code (2 atoms): 81 s on 8 vCPUs (AMD EPYC 9755)."]}